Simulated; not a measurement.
{"formula": "Sr3CaFe4O12", "space_group": "Amm2", "property": "surface energy and work function", "of": {"face": "(0 1 1)", "terminations": ["half a plane of O, with Sr2Fe2O at 1.35 Å beneath it as cut", "half a plane of O, with SrCaFe2O2 at 1.33 Å, 4 O at 2.67 Å and O at 3.93 Å beneath it as cut"]}, "method": {"name": "r²SCAN on a slab", "program": "dft", "known_error": "In our r²SCAN tests on four faces of Fe and Ni, work functions were 0.25 to 1.0 eV too low, and Fe's mean surface energy matched measurement; other magnets' are untested."}, "notes": ["The slab was started in the crystal's magnetic order, and no other was tried at the face.", "The surface stress is rough: in our test on one face of a metal, it went from 0.8 to 1.9 N/m with the mesh and the thickness.", "The moments are sizes, for each element's outermost atoms, however deep those lie. Each is within a sphere whose radius is about 0.4 of its atom's shortest bond, so a change in that bond at the face changes the value by that alone.", "The cut leaves half of one plane on each side, and a face that ends in a whole plane can have very different values.", "The slab's two sides differ, so its energy and stress are their means, and any pair of numbers is in the order of the terminations.", "The slab's atoms weren't shaken in DFT, so any distortion that orders the orbitals at the face may have been missed. In our tests with a U on six faces whose ions have a choice of orbitals, shaking lowered two surface energies, by 12 and 23%.", "The slab is bare and stoichiometric. A learned potential (PET-OMat) chose its cut and starting positions, from which r²SCAN relaxed it, with its middle held. A reconstruction may have been missed, and no other thickness was tried.", "The remaining notes are on the crystal's structure and ground state.", "Without a U, r²SCAN can turn an insulating oxide or halide with moments into a metal.", "r²SCAN can give a metal moments that are too large, or that the real one lacks, and can choose the wrong order."], "caution": "Some of these results are doubtful; see the notes after them.", "structure": {"cell": {"a": 7.609, "b": 7.61, "c": 7.623}, "sites": [["Sr", "2a", 0, 0, 0], ["Sr", "2a", 0, 0, 0.4993], ["Sr", "2b", 0.5, 0, 0.5003], ["Ca", "2b", 0.5, 0, 0.0025], ["Fe", "8f", 0.2518, 0.2499, 0.2501], ["O", "4c", 0.2415, 0, 0.2487], ["O", "4c", 0.2655, 0, 0.7544], ["O", "4d", 0, 0.2395, 0.7496], ["O", "4e", 0.5, 0.2362, 0.2467], ["O", "8f", 0.2533, 0.2491, 0.9999]], "relaxed_in": "r²SCAN", "starting_structure": "a calculated one from the Materials Project", "slab": {"atoms": 40, "thickness_A": 10.8, "surface_cell": {"a": 5.39, "b": 7.61, "gamma": 90.0}}}, "values": {"mean_surface_energy_J_per_m2": 1.08, "work_function_eV": [5.67, 5.82], "mean_tensile_surface_stress_averaged_over_directions_N_per_m": 0.8, "outer_atoms_move_out_from_slab_middle_A": [{"O": -0.24}, {"O": -0.27}], "moment_within_spheres_of_topmost_atoms_μB": [{"Fe": 2.82}, {"Fe": 2.84}], "their_moment_within_spheres_in_the_crystal_μB": [{"Fe": 3.11}, {"Fe": 3.11}]}, "ground_state": {"method": "r²SCAN", "program": "dft", "energy_above_hull_meV_per_atom": 10, "magnetic_order": "ferromagnetic"}, "notes_on_the_results": {"notes": ["The cut breaks 22.0 Sr–O (2.63 to 2.80 Å), 9.8 Fe–O (1.90 to 1.91 Å) and 7.3 Ca–O (2.60 to 2.80 Å) bonds per nm², for the two new faces together.", "In r²SCAN+U (U = 2.5 eV on Fe) the crystal is a metal. Here it's relaxed and cut without the U, which our slabs keep only for closed shells, or for magnets with a clear gap. The slab's d or f electrons may still have settled in other orbitals than the crystal's, which isn't checked directly.", "Another cut of this face gives 1.09 J/m², as the mean of its two sides.", "The remaining notes are on the crystal's structure and ground state.", "The crystal's relaxation began in space group Pm with 20 atoms in the primitive cell, and ended within 0.03 Å of the higher symmetry of space group Amm2."]}, "run_times": {"this_property": ["The learned potential PET-OMat, first guess at the structure, which DFT may not use (20 atoms): 10 s on 4 vCPUs (AMD EPYC).", "The learned potential PET-OMat, screening and relaxations of candidate slabs, 4 runs: from 50 s (at most 96 atoms, 1 face) to 2.4 min (at most 96 atoms, 10 faces) on 16 vCPUs (Intel Xeon), summing to 5.7 min.", "r²SCAN relaxation in a fixed cell, 5 runs (spin-polarised, cell with vacuum, 6 steps): from 3.6 min (40 atoms, 35 k-points) to 8.3 min (80 atoms, 20 k-points) on 16 vCPUs (Intel Xeon), summing to 29 min.", "r²SCAN single point, 8 runs (spin-polarised): from 2.6 min (20 atoms, 1,089 k-points) to 15 min (80 atoms, 48 k-points, cell with vacuum) on 16 vCPUs (Intel Xeon), summing to 53 min.", "Together these used 24 vCPU-hours.", "These runs were for 5 cuts of its faces together."]}}